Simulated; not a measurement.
{"formula": "Y3Rh", "space_group": "Pnma", "property": "dilute substitutional solute", "of": {"solute": "Al"}, "method": {"name": "r²SCAN supercell, relaxed in a fixed cell and corrected for its strain", "program": "dft", "known_error": "In pure non-magnetic metals, plain r²SCAN missed 22 measured heats of solution by 0.13 eV on average and up to 0.5, 32 changes of volume by 0.6 Å³ and up to 3.8, with transition metals' the worst, and 18 bindings with a vacancy by 0.07 eV and up to 0.2, and all three heats at saturation were 0.3 to 0.7 eV too high; no compound was checked; no magnet was checked in this functional."}, "notes": ["One atom of Al took the place of one of Rh or Y in a ferromagnetic supercell of 48 atoms that repeats every 9.6 Å, and the atoms were relaxed in the fixed cell. Each of three unlike sites was calculated.", "An element's sites are numbered in the order in which the structure lists them."], "caution": "The crystal's structure or ground state is in some doubt; see the notes after the results.", "values": {"replaces": "Rh", "heat_of_solution_from_its_element_eV": -0.48, "chemical_potential_of_the_replaced_atom_for_that_heat_from_its_element_eV": -2.08, "heat_of_solution_at_saturation_eV": 0.63, "change_of_volume_Å3_per_solute_atom": 10.2}, "structure": {"cell": {"a": 7.149, "b": 9.6, "c": 6.356}, "sites": [["Y", "4c", 0.0392, 0.25, 0.1407], ["Y", "8d", 0.1726, 0.0652, 0.6749], ["Rh", "4c", 0.3807, 0.25, 0.9435]], "relaxed_in": "r²SCAN", "starting_structure": "a calculated one from the Materials Project"}, "ground_state": {"method": "r²SCAN", "program": "dft", "energy_above_hull_meV_per_atom": 0, "magnetic_order": "ferromagnetic"}, "notes_on_the_results": {"notes": ["Its heat of solution on Rh is −0.48 eV, counted from fcc Al (space group Fm-3m), so dissolving it gives off heat. That is for the growth of the host that favours the solute most, with a chemical potential, counted from the element at 0 K, of −2.08 eV for Rh, in equilibrium with elemental Y. The heat would be −0.12 eV on Y2 and 0.11 eV on Y1, in the growth that favours each. So those differences needn't be site preferences. The Al prefers the site of Rh to that of Y2 by 0.42 eV where the host is grown poorest in Rh, and the site of Rh to that of Y2 by 0.20 eV where it is poorest in Y. At saturation the heat on Rh is 0.63 eV, with chemical potentials, counted from the elements at 0 K, of −1.12 eV for Al and −2.08 eV for Rh, in equilibrium with elemental Y and solid Y₁₄Rh₃Al₃ (structure by analogy). That heat depends on how stable solid Y₁₄Rh₃Al₃ really is, for which only a predicted structure was used. The higher the heat at saturation, the less dissolves.", "With the Al on Rh, relaxing moves the nearest atoms: 6 Y by 0.07 to 0.19 Å outwards. The Al ends 0.11 Å off the site, and as nearest neighbours has 8 Y at 2.95 to 3.35 Å. By the cell's stress and the host's bulk modulus, each atom of Al would swell the crystal by 10.2 Å³, or 37% of a mean atom's volume. For the fixed cell's strain, 0.01 eV has been taken off its energy there. The Al has next to no moment. It changes the crystal's net moment by +0.17 μB.", "On Y2 the Al would change the volume by −14.4 Å³, and has 3 Rh at 2.62 to 3.70 Å and 9 Y at 3.36 to 3.63 Å. On Y1 it would change the volume by −12.8 Å³, and has 2 Rh at 2.58 Å.", "No site between the atoms was calculated. Each cell was relaxed again after the Al had been pushed 0.3 Å off its place, so that no symmetry could hold it. That gained no more than 0.02 eV. A lower form may still have been missed. Zero-point motion and the entropy of vibrations are left out.", "The remaining notes are on the crystal's structure and ground state.", "DFT often gives a metal weak moments that the real one lacks, so this one's may not be real."]}, "run_times": {"this_property": ["Choice of a supercell: 2 s on 16 vCPUs (AMD EPYC).", "r²SCAN single point, 7 runs (spin-polarised): from 5.6 min (16 atoms, 360 k-points) to 16 min (48 atoms, 120 k-points) on 16 vCPUs (AMD EPYC), summing to 77 min.", "r²SCAN relaxation in a fixed cell, 9 runs (48 atoms, 18 k-points, spin-polarised): from 3.4 min (4 steps) to 6.8 min (8 steps) on 16 vCPUs (AMD EPYC), summing to 43 min.", "Together these used 32 vCPU-hours.", "Its runs, timed or not, include those on the perfect crystal, but not any shared ones behind its elements' energies and its competing phases."]}}